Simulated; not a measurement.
{"formula": "Sc3Ti5N8", "space_group": "R-3m", "property": "surface energy and work function", "of": {"face": "(1 0 -1 1)", "terminations": ["half a plane of Sc2Ti2, with 4 N at 1.26 Å beneath it as cut", "half a plane of Sc2Ti2, with 4 N at 1.26 Å beneath it as cut"]}, "method": {"name": "r²SCAN on a slab", "program": "dft", "known_error": "In our r²SCAN tests, work functions were 0.2 eV too low on average and up to 0.7 (37 faces of 16 crystals), and five elements' mean surface energies within 21% of measurement; compounds' are untested."}, "notes": ["The surface stress is rough: in our test on one face of a metal, it went from 0.8 to 1.9 N/m with the mesh and the thickness.", "The cut leaves half of one plane on each side, and a face that ends in a whole plane can have very different values.", "The cut breaks 27.8 Sc–Ti (3.05 to 3.06 Å), 21.6 Ti–Ti (3.05 to 3.06 Å), 18.5 Sc–N (2.20 Å), 18.5 Ti–N (2.12 to 2.16 Å) and 12.4 Sc–Sc (3.05 Å) bonds per nm², for the two new faces together.", "The slab's two sides end in the same planes, but their atoms may lie differently, so its energy and stress are their means, and any pair of numbers has one for each.", "The slab is bare and stoichiometric. A learned potential (PET-OMat) chose its cut and starting positions, from which r²SCAN relaxed it, with its middle held. A reconstruction may have been missed, and no other thickness was tried."], "structure": {"cell": {"a": 6.103, "c": 15.004}, "sites": [["Sc", "9d", 0.5, 0, 0.5], ["Ti", "3a", 0, 0, 0], ["Ti", "3b", 0, 0, 0.5], ["Ti", "9e", 0.5, 0, 0], ["N", "6c", 0, 0, 0.2547], ["N", "18h", 0.1638, 0.8362, 0.5862]], "relaxed_in": "r²SCAN", "starting_structure": "a calculated one from the Alexandria database", "slab": {"atoms": 48, "thickness_A": 15.0, "surface_cell": {"a": 6.1, "b": 6.12, "gamma": 119.9}}}, "values": {"mean_surface_energy_J_per_m2": 3.22, "work_function_eV": [3.71, 3.59], "mean_tensile_surface_stress_averaged_over_directions_N_per_m": 0.0, "outer_atoms_move_out_from_slab_middle_A": [{"Sc": -0.12, "Ti": -0.35}, {"Sc": -0.12, "Ti": -0.39}]}, "ground_state": {"method": "r²SCAN", "program": "dft", "energy_above_hull_meV_per_atom": 8, "magnetic_order": "none"}, "run_times": {"this_property": ["The learned potential PET-OMat, first guess at the structure, which DFT may not use (16 atoms): 8 s on 4 vCPUs (Intel Xeon).", "The learned potential PET-OMat, screening and relaxations of candidate slabs, 3 runs (at most 112 atoms): from 52 s (1 face) to 2.4 min (13 faces) on 16 vCPUs (AMD EPYC), summing to 4.2 min.", "r²SCAN relaxation in a fixed cell (48 atoms, 36 k-points, cell with vacuum, 6 steps): 55 s on 16 vCPUs (AMD EPYC).", "r²SCAN single point, 2 runs: 1.8 min (16 atoms, 1,215 k-points) and 3.1 min (48 atoms, 81 k-points, cell with vacuum) on 4 vCPUs (Intel Xeon 6975P-C).", "r²SCAN relaxation in a fixed cell, 3 runs (48 atoms, 36 k-points, cell with vacuum): from 37 s (7 steps) to 1.8 min (5 steps) on 16 vCPUs (AMD EPYC), summing to 3.5 min.", "r²SCAN single point, 5 runs: from 20 s (16 atoms, 1,053 k-points) to 2.4 min (48 atoms, 81 k-points, cell with vacuum) on 16 vCPUs (AMD EPYC), summing to 5.1 min.", "Together these used 4.0 vCPU-hours.", "These runs were for 4 cuts of its faces together."]}}